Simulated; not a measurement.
{"formula": "Hf2TiSe6", "space_group": "C2/m", "property": "dielectric response", "method": {"name": "r²SCAN perturbation theory for the field, and r²SCAN+rVV10 finite displacements for the vibrations, at 0 K", "program": "dft", "known_error": "In our tests against measurements, in r²SCAN, electronic permittivities were typically 5% off (81 crystals)."}, "notes": ["The remaining notes are on the crystal's structure and ground state.", "With spin–orbit coupling a gap in r²SCAN+rVV10 is usually too narrow, so it needn't be nearer the real one than the gap without."], "caution": "Some of these results are doubtful; see the notes after them.", "values": {"static_permittivity": null, "electronic_permittivity": null, "ionic_permittivity": null, "refractive_index": null, "principal_refractive_indices": null, "birefringence": null, "reflectance_below_the_gap": null, "electronic_polarisability_Å3_per_formula_unit": null, "static_permittivity_tensor": null, "electronic_permittivity_tensor": null, "born_charges_e": null, "infrared_active_frequencies_cm-1": null, "permittivity_that_each_adds": null, "other_optical_frequencies_cm-1": null, "highest_polar_longitudinal_frequency_cm-1": null}, "structure": {"cell": {"a": 16.48, "b": 3.692, "c": 7.654, "beta": 105.94}, "sites": [["Hf", "4i", 0.3354, 0, 0.669], ["Ti", "2a", 0, 0, 0], ["Se", "4i", 0.1621, 0, 0.0808], ["Se", "4i", 0.1664, 0, 0.5824], ["Se", "4i", 0.5021, 0, 0.7652]], "relaxed_in": "r²SCAN+rVV10", "starting_structure": "a calculated one from the Alexandria database"}, "ground_state": {"method": "r²SCAN+rVV10", "program": "dft", "energy_above_hull_meV_per_atom": 21, "magnetic_order": "none"}, "notes_on_the_results": {"notes": ["The numbers that follow are only as calculated, and are too unsure to count as results. In r²SCAN+rVV10 the least direct gap is only 0.22 eV, under our limit of 0.3 eV, below which the response to a field may not be converged.", "Electronic permittivity ε∞, with the ions held: 16.37 along b, and from 5.79 to 15.61 in the plane of a and c, with a mean of 12.59. Well below the gap and above the vibrations, the mean gives a refractive index of 3.548, and the birefringence is 1.641. Light that passes straight through the layers has indices of 3.950 and 4.046, which differ by 0.096. The least direct gap is only 0.22 eV in r²SCAN+rVV10, whose gaps are usually too narrow, so the electronic permittivity and the figures that grow with it may be too large. In our tests r²SCAN's ε∞ was 7% above measurement in GaAs, but 29% in Cu₂O, whose band edge has d states.", "Born charges in e, as means over directions: Hf +5.32 (principal values +1.64, +6.63 and +7.68), Ti +6.13 (principal values +1.70, +7.22 and +9.47), Se1 −2.64 (principal values −3.85, −3.26 and −0.81), Se2 −2.75 (principal values −3.94, −3.39 and −0.93), Se3 −2.99 (principal values −4.72, −3.49 and −0.76).", "The static permittivity is too unsure to count as a result. A vibration at Γ is imaginary, at 61i cm⁻¹, so in r²SCAN+rVV10 the crystal would distort, unless zero-point motion or heat holds it. The ions' response holds only at a minimum. Moving the atoms along the vibration at 61i cm⁻¹ would lower the space group to C2. From the electrons and the real vibrations alone, the static permittivity would be 43.9 along b, and from 6.30 to 76.1 in the plane of a and c, with a mean of 42.1. That leaves out a polar vibration that came out imaginary or at zero, so a real crystal's value may be far higher for a field along that vibration's dipole.", "Optical vibrations at Γ, without the longitudinal shift, run from 61i to 271 cm⁻¹, and number 24. The lowest optical vibration's kinetic energy is 82% Ti and 17% Se, and the highest one's 73% Ti and 20% Se. With the field that a long polar wave brings, the highest frequency in any direction is 283 cm⁻¹, and that vibration's kinetic energy is 83% Ti and 16% Se.", "By site, the lowest vibration's kinetic energy is 82% Ti and 17% Se3.", "Spin–orbit coupling closes the gap in r²SCAN+rVV10, so these values, which leave it out, may be far off.", "The remaining notes are on the crystal's structure and ground state.", "In r²SCAN+rVV10, a gap as narrow as this crystal's is often half the real one, or less."]}, "run_times": {"this_property": ["r²SCAN+rVV10 finite-difference Γ-point phonons with their ground state (9 atoms, 200 k-points): 2.5 min on 16 vCPUs (AMD EPYC).", "r²SCAN DFPT permittivity and Born charges with their ground state (9 atoms, 200 k-points, 1,500-point k-mesh for the density and further k-points of its own for the field's response): 60 s on 32 vCPUs (AMD EPYC).", "Together these used 72 vCPU-minutes."]}}